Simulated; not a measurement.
{"formula": "Y2Fe14B", "space_group": "P4_2/mnm", "property": "sound speeds, the Debye temperature, and rough estimates of the thermal conductivity", "method": {"name": "Christoffel's equation for sound, starting from the crystal as relaxed in r²SCAN+D3", "program": "dft", "run_in": "r²SCAN+D3", "by_quantity": ["Debye temperature, longitudinal speed of sound, transverse speed of sound: r²SCAN+D3, from the elastic constants"], "in_general": "The elastic constants, from strained cells in the ground state's own method, give the speeds and the Debye temperature. Cahill's model gives the conductivity of a glass, and Slack's formula a rough one for the crystal, with no scattering calculated and the anharmonicity guessed from Poisson's ratio. In our test on 51 measured crystals, with r²SCAN's elastic constants, Slack's was typically off by a factor of 2.6, either way. The ground state's own program gives the stresses. Our own scripts fit the elastic constants to them, and apply the published formulas."}, "values": {"longitudinal_sound_speed_of_a_polycrystal_in_km/s": 6.08, "shear_sound_speed_of_a_polycrystal_in_km/s": 3.4, "Debye_mean_of_the_sound_speeds_in_km/s": 3.79, "highest_sound_speed_in_any_direction_in_km/s": 6.34, "lowest_sound_speed_in_any_direction_in_km/s": 3.1, "acoustic_impedance_of_a_polycrystal_in_MRayl": 43.5, "Debye_temperature_from_the_elastic_constants_in_K": 476, "least_lattice_thermal_conductivity_at_300_K_by_Cahill's_model_in_W/(m_K)": 1.09, "lattice_thermal_conductivity_at_300_K_by_Slack's_formula_in_W/(m_K)": null}, "structure": {"cell": {"a": 8.696, "c": 11.93}, "sites": [["Y", "4f", 0.1431, 0.1431, 0], ["Y", "4g", 0.2664, 0.7336, 0], ["Fe", "4c", 0, 0.5, 0], ["Fe", "4e", 0, 0, 0.3829], ["Fe", "8j", 0.1835, 0.1835, 0.2539], ["Fe", "8j", 0.4023, 0.4023, 0.2996], ["Fe", "16k", 0.0358, 0.6399, 0.175], ["Fe", "16k", 0.0656, 0.7262, 0.372], ["B", "4f", 0.3764, 0.3764, 0]], "relaxed_in": "r²SCAN+D3", "starting_structure": "a measured one from the Crystallography Open Database"}, "notes_on_the_results": {"notes": ["Sound, from the elastic constants by the DFT code's r²SCAN+D3: in a polycrystal 6.08 km/s lengthwise and 3.40 in shear, from a bulk modulus of 154 GPa, a shear modulus of 82.8 GPa and a density of 7.15 g/cm³. Its acoustic impedance is 43.5 MRayl.", "The three waves' speeds in km/s are 6.34, 3.38 and 3.10 along a; 6.03, 3.38 and 3.38 along c. Over all directions they range from 3.10 to 6.34.", "Debye temperature: 476 K, from a mean speed of 3.79 km/s, which is over the single crystal's directions and weights the slowest waves most.", "Cahill's model gives 1.09 W/(m K) at 300 K for the conductivity that its lattice would have as a glass, which is roughly the least that it could have.", "In r²SCAN+D3 it is a metal, whose electrons carry and scatter heat, so Slack's estimate is left out."]}, "run_times": {"this_calculation": ["r²SCAN+D3 relaxation in a fixed cell for the elastic constants, 4 runs (68 atoms, 144 k-points, spin-polarised): from 51 min (7 steps) to 4.6 h (6 steps) on 32 vCPUs, summing to 7.7 h.", "r²SCAN+D3 relaxation in a fixed cell for the elastic constants (68 atoms, 144 k-points, spin-polarised, 3 steps): 38 min on 16 vCPUs (AMD EPYC).", "Together these used 255 vCPU-hours."]}}